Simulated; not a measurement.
{"formula": "CdZnAsI", "space_group": "R3m", "property": "band gap", "method": {"name": "HSE06, without phonons or spin–orbit coupling, but for the values that name the coupling", "program": "dft", "known_error": "In our tests on 150 semiconductors to which it gave 1 to 4 eV, HSE06 missed the measured gap by 0.3 eV on average, and was up to about 1 eV too narrow in ionic ones."}, "notes": ["The change that spin–orbit coupling makes to the gap is from HSE06 made self-consistent with it.", "In our tests on 16 gaps under 4 eV, HSE06 with the coupling was 0.2 eV narrower than measured on average, and it can be 1 eV narrower in an ionic crystal."], "caution": "The crystal's structure or ground state is in some doubt; see the notes after the results.", "values": {"band_gap_eV": 1.06, "gap_type": "direct", "valence_top_at": "Γ", "conduction_bottom_at": "Γ", "least_direct_gap_eV": 1.06, "band_gap_with_spin_orbit_eV": 0.96, "least_direct_gap_with_spin_orbit_eV": 0.96}, "structure": {"cell": {"a": 4.199, "c": 22.648}, "sites": [["Cd", "3a", 0, 0, 0], ["Zn", "3a", 0, 0, 0.2205], ["As", "3a", 0, 0, 0.8878], ["I", "3a", 0, 0, 0.4074]], "relaxed_in": "r²SCAN+rVV10", "starting_structure": "a calculated one from the Alexandria database"}, "ground_state": {"method": "r²SCAN+rVV10", "program": "dft", "energy_above_hull_meV_per_atom": 49, "band_gap_eV": 0.66, "band_gap_with_spin_orbit_eV": 0.57, "magnetic_order": "none"}, "notes_on_the_results": {"notes": ["The remaining notes are on the crystal's structure and ground state.", "The crystal's relaxation moved far from the starting structure.", "The crystal's relaxation began in space group Cm with 4 atoms in the primitive cell, and ended within 0.03 Å of the higher symmetry of space group R3m."]}, "run_times": {"this_property": ["HSE06 single point with band energies (4 atoms, 144 k-points, bands at 1 k-point): 22 s on 16 vCPUs (Intel Xeon).", "HSE06 single point (4 atoms, 32 k-points): 14 s on 16 vCPUs (Intel Xeon).", "HSE06+SOC single point (4 atoms, 32 k-points): 55 s on 16 vCPUs (Intel Xeon).", "Together these used 24 vCPU-minutes."]}}